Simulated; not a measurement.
{"property": "capture of carriers at a defect's level", "host": "α-Al₂O₃", "formula": "Al2O3", "space_group": "R-3c", "defect": "an interstitial Al", "symbol": "Al_i", "level": "(0/-1)", "method": "Every value is calculated by DFT, and not measured, in our plane-wave PAW DFT code. Each is under its method's name: the screened hybrid HSE06; DD-r²SCAN, which is r²SCAN with a share of 1/ε∞ = 0.322 of unscreened exact exchange; the middle-range hybrid HISS; or plain r²SCAN, whose gap is too narrow. The cell has 190 sites, on r²SCAN's lattice, with one mean-value k-point and smooth cutoffs centred on 510 eV (HSE06 and HISS) and 540 eV (DD-r²SCAN and r²SCAN). Each charge's start came from a search of many sites, shapes and spins in r²SCAN and HSE06. HSE06 relaxed those starts. To find two states that a downhill path joins, one charge's structure is then given the other charge and relaxed. Each method relaxed both states at those spins, and followed each along the line through the minima, with closed shells kept unpolarised. Lower electronic states were searched for at both minima's structures, and not at the other points. The points take a looser SCF tolerance than the default, which moved a test's energy by under 0.2 meV. Where the carrier leaves its orbital on the defect, the difference of the two curves is extended as a straight line. Levels have Kumagai and Oba's correction (Phys. Rev. B 89, 195205), and count from that method's own band edges. The ions beyond the cell are added, as a second vibration that a point charge displaces, to the relaxation energies, Huang–Rhys factors, light, barriers and cross-sections. Cross-sections follow Alkauskas, Yan and Van de Walle (Phys. Rev. B 90, 075202), on each method's anharmonic curves. All take HSE06's electron–phonon coupling with the bands within 26 meV of the edge, uncorrected for the cell's charge, and a point charge's Sommerfeld factor at HSE06's harmonic mean mass. That analysis is by our own code. There is no spin–orbit coupling, dispersion term, vibrational entropy or narrowing of the gap by vibrations.", "lab_check": {"result": "This kind missed most of the marks that were set before it was compared with measurements. Only its levels passed. The figures are HSE06's, mostly for Si, Ge and GaN, and no gate oxide or silicon nitride was checked.", "levels": "Passed in HSE06 and DD-r²SCAN, and missed in the other two. 55 of 57 were found, and missed by 0.13 eV on average (10% of the gap), and by up to 0.67. DD-r²SCAN's missed by 0.13, HISS's by 0.18 and r²SCAN's by 0.28. Differences within a host missed by 0.14 eV, which is 90% of their mean size, though those over 0.2 eV had the right sign in 93% of pairs. The only three in oxides (Ga₂O₃ and ZnO) were all about 0.4 eV too shallow (34 to 71% of their depth). HSE06's gaps of GaN and AlN are 8% too narrow, and the other hybrids' 5 to 16% too wide. Oxides' gaps may be further off.", "relaxation_energies": "Missed. 20 were too large by 0.17 eV on average (53% of the measured mean), as an offset and not a factor, and the other hybrids' were larger still. In GaN about 0.07 eV of that comes from how the measured ones are defined. Changes within a host were good to 28%, and those over 0.1 eV had the right sign in 96% of pairs. Ten phonon energies were 37% too low, largely as they leave out the ions beyond the cell.", "light": "Missed. All 16 energies were too low, by 0.45 eV on average (17%; DD-r²SCAN's missed by 12% and HISS's by 11%) and by up to 1.3 in ZnO, though changes over 0.2 eV within a host all had the right sign. Ten widths in GaN were within 11% on average, but their order was unreliable.", "cross_sections": "Missed badly. 30 of 44 got a value. The 16 that release under three times their relaxation energy were off by a median factor of 10, and by up to 10⁵. The other 14 were off by a median factor of about 6,000, and by up to 10¹⁰ or more, nearly all too low, as were all 7 at attractive centres.", "barriers": "Missed. The cross-sections' own had a value for only 11, which missed by 0.02 eV on average, or as much as their size. Of the 16 classical barriers on the curves, 8 were under 0.1 eV, and the rest were 0.12 to 2.3 eV. So a high barrier or a small cross-section here doesn't show that the real capture is slow."}, "known_error": "A random sample, of 69 levels of 25 defects, was repeated in HSE06 in a cell about twice as large, at one k-point. In gaps over 2 eV the levels moved by 0.3% of the gap on average, the relaxation energies by 1.5% of their mean and the barriers by 5% of theirs. In narrower gaps those were 1.3%, 7% and 27%, the last mostly in a few cases. Cross-sections typically moved under twofold, but at worst by over 10⁵ (in Ge). By the later, fuller set of those repeats, about one in nine distances between the minima, and one in seven Huang–Rhys factors, moved by 10% or more. Searching 26 crossings in all coordinates changed their barriers by about 20% of their mean, and lowered 5 by over 0.1 eV. In a small cell, VASP's HSE06 repeated 172 sums of the two relaxation energies to 0.3% of their mean in the wider gaps, and to 0.5% in the narrower. In one more it ended in another electronic state, and was 55% higher. A barrier that rests on an extended curve is rough. Searching 47 defects again, with three times the random moves, found a state that was over 0.1 eV lower at 5 of their 154 stable charges (3%), all in oxides.", "definitions": "Q is the mass-weighted distance along the straight line from the higher charge's minimum (x = 0) to the lower's (x = 1). A charge's relaxation energy is its energy at the other's structure above its own minimum. Its phonon energy is from the cell's curvature along Q about that minimum, and its Huang–Rhys factor counts the phonons in its relaxation. A barrier on the curves is the least classical energy at which the two states meet, with the carrier at its band's edge. Tunnelling or a crossing off the line can make a real activation energy far lower, and a repulsive centre's field adds to it. Marcus's is (released − λ)²/4λ, for the mean relaxation energy λ, where the two are within twofold. A capture is inverted if it releases more than the final charge's relaxation energy. Light's energies are vertical ones, between the level and that band's edge. They're given where they lie in the gap and both charges keep the carrier on the defect, and don't show that it glows. A width is at half height, for a Gaussian. It takes one vibration along the line for all those in the cell, and so is narrower than they would give wherever soft and stiff ones both take part. A cross-section is for direct capture by many phonons alone, into one final structure, and is the coefficient over √(3kT/m), with the density-of-states mass. It leaves out capture through excited or hydrogen-like states, other vibrations, Auger capture and light, so a real one can be far larger. The carrier is taken to be in its band, though many oxides trap holes by themselves. A host's atom between the sites, with an empty site beside it, has sometimes just swung aside by about 1 Å, with its bonds whole. A small v is a vacancy.", "notes_with_values_in_HSE06_unless_they_name_another_method": ["Some of these results are doubtful; see the notes after them."], "band_gap_eV": {"HSE06": 8.11, "DD-r²SCAN": 10.15, "HISS": 9.45, "r²SCAN": 7.15}, "level_above_valence_band_eV": {"HSE06": 7.04, "DD-r²SCAN": 8.33, "HISS": 7.82, "r²SCAN": 6.43}, "distance_between_the_minima_u½Å": {"HSE06": 1.76, "DD-r²SCAN": 1.85, "HISS": 1.82, "r²SCAN": 1.8}, "longest_move_of_an_atom_Å": {"HSE06": 0.2, "DD-r²SCAN": 0.21, "HISS": 0.21, "r²SCAN": 0.21}, "part_of_each_relaxation_energy_from_ions_beyond_the_cell_eV": 0.39, "states": [{"charge": 0, "net_spin_μB": 1, "structure_in_HSE06": "One Al lies between the sites, with 3 O at 1.86 to 1.88 Å and 2 Al at 2.21 to 2.41 Å. Of the host's other atoms, these have drawn apart: Al–O from 1.86 to 2.66 Å and Al–O from 1.86 to 2.65 Å.", "relaxation_energy_eV": {"HSE06": 1.31, "DD-r²SCAN": 1.45, "HISS": 1.45, "r²SCAN": 1.3}, "phonon_energy_meV": {"HSE06": 52, "DD-r²SCAN": 54, "HISS": 55, "r²SCAN": 51}, "Huang_Rhys_factor": {"HSE06": 21.0, "DD-r²SCAN": 23.0, "HISS": 23.0, "r²SCAN": 21.0}}, {"charge": -1, "net_spin_μB": 0, "structure_in_HSE06": "One Al lies between the sites, with 3 O at 1.90 to 1.92 Å and 2 Al at 2.24 to 2.30 Å. Of the host's other atoms, these have drawn apart: Al–O from 1.86 to 2.63 Å, Al–O from 1.86 to 2.64 Å and Al–O from 1.86 to 2.63 Å.", "relaxation_energy_eV": {"HSE06": 1.51, "DD-r²SCAN": 1.69, "HISS": 1.72, "r²SCAN": 1.42}, "phonon_energy_meV": {"HSE06": 57, "DD-r²SCAN": 58, "HISS": 59, "r²SCAN": 56}, "Huang_Rhys_factor": {"HSE06": 23.0, "DD-r²SCAN": 26.0, "HISS": 26.0, "r²SCAN": 22.0}}], "electron_capture": {"reaction": "Al_i(0) + e⁻ → Al_i(-1)", "centre": "neutral", "energy_released_eV": {"HSE06": 1.07, "DD-r²SCAN": 1.82, "HISS": 1.62, "r²SCAN": 0.72}, "barrier_rests_on_an_extended_curve_in": "DD-r²SCAN", "barrier_on_the_curves_eV": {"HSE06": 0.03, "DD-r²SCAN": 0.0, "HISS": 0.0}, "Marcus's_barrier_eV": {"HSE06": 0.02, "DD-r²SCAN": 0.01, "HISS": 0.0, "r²SCAN": 0.08}, "emitted_light_eV": {"DD-r²SCAN": 0.13}, "absorbed_light_that_frees_the_carrier_eV": {"HSE06": 2.38, "DD-r²SCAN": 3.27, "HISS": 3.08, "r²SCAN": 2.02}, "direct_multiphonon_cross_section_at_300_K_cm²": {"HSE06": 2.7e-15, "DD-r²SCAN": 7.9e-15, "HISS": 7.2e-15, "r²SCAN": 3.7e-16}, "its_range_among_the_hybrids_in_decades": 0.5, "in_HSE06": {"coupling_eV_per_u½Å": 0.051, "coupling_taken_at": "Al_i(-1)", "Sommerfeld_factor_at_300_K": 1.0, "coefficient_at_300_K_cm³_per_s": 5.2e-08, "cross_section_cm²": {"150 K": 3.8e-15, "450 K": 2.3e-15}, "its_activation_energy_near_300_K_eV": -0.01}}, "hole_capture": {"reaction": "Al_i(-1) + h⁺ → Al_i(0)", "centre": "attractive", "energy_released_eV": {"HSE06": 7.04, "DD-r²SCAN": 8.33, "HISS": 7.82, "r²SCAN": 6.43}, "barrier_rests_on_an_extended_curve_in": "HSE06, DD-r²SCAN, HISS and r²SCAN", "barrier_on_the_curves_eV": {"HSE06": "over 2.5", "DD-r²SCAN": "over 2.5", "HISS": "over 2.5", "r²SCAN": "over 2.5"}, "Marcus's_barrier_eV": {"HSE06": "over 2.5", "DD-r²SCAN": "over 2.5", "HISS": "over 2.5", "r²SCAN": "over 2.5"}, "emitted_light_eV": {"HSE06": 5.73, "DD-r²SCAN": 6.88, "HISS": 6.37, "r²SCAN": 5.13}, "its_width_at_0_K_eV": {"HSE06": 0.65, "DD-r²SCAN": 0.67, "HISS": 0.67, "r²SCAN": 0.64}, "absorbed_light_that_frees_the_carrier_eV": {"DD-r²SCAN": 10.02}, "doubts_on_the_cross_section": "In HSE06 the capture releases over three times its relaxation energy, where one vibration gives far too little, and other routes usually take over. An attractive centre often captures much faster through its hydrogen-like states.", "direct_multiphonon_cross_section_at_300_K_cm²": {"HSE06": "under 1e-24", "DD-r²SCAN": "under 1e-24", "HISS": "under 1e-24", "r²SCAN": "under 1e-24"}, "in_HSE06": {"coupling_eV_per_u½Å": 0.037, "coupling_taken_at": "Al_i(0)", "Sommerfeld_factor_at_300_K": 15.0}}, "agreement_between_methods": {"the_level_lies": {"in the gap's upper half": "HSE06, DD-r²SCAN, HISS and r²SCAN"}, "the_lower_barrier_on_the_curves_is": {"the electron's": "HSE06, DD-r²SCAN, HISS and r²SCAN"}, "the_electron's_capture_is": {"not inverted": "HSE06, HISS and r²SCAN", "inverted": "DD-r²SCAN"}, "the_hole's_capture_is": {"inverted": "HSE06, DD-r²SCAN, HISS and r²SCAN"}, "range_of_λ_among_the_hybrids_as_percent_of_its_mean": 12}, "atoms_in_HSE06": {"orbital_that_takes_the_carrier": "By Löwdin's projections at x = 0.5 and one k-point, which can make like atoms differ, it has 31% on Al1 (mostly p), 22% on Al3 (mostly p), 10% on Al2 (mostly s), 9% on O3 (mostly p), 6% on O4 (mostly p) and 6% on O5 (mostly p), and 1% on the half of the atoms that is furthest from the defect.", "bonds_and_near_distances_that_change_most_Å_from_0_to_-1": ["Al1–Al3 2.41 → 2.30", "Al3–O8 1.963 → 2.058", "Al3–O9 1.952 → 2.042", "Al5–O6 2.139 → 2.227", "O3–Al4 1.925 → 1.839", "Al3–O4 1.963 → 2.039", "Al4–O7 2.092 → 2.166"], "columns": "atom | place at x = 0, in Å from the defect's middle | move to x = 1, in Å | moments at x = 0 and 1, in μB | Bader charges likewise", "nearest_atoms": ["Al1 | 0.00 0.00 0.00 | 0.02 0.01 0.09 | 0.23 0.00 | 2.11 2.15", "O1 | 0.45 1.69 -0.64 | 0.02 0.03 0.01 | 0.02 0.00 | -1.76 -1.77", "O2 | 0.59 -1.65 -0.65 | 0.01 -0.02 0.01 | 0.01 0.00 | -1.77 -1.77", "O3 | 1.41 0.04 1.24 | 0.20 0.01 -0.06 | 0.12 0.00 | -1.76 -1.77", "Al2 | -1.11 -0.04 -1.91 | 0.05 -0.01 0.04 | 0.07 0.00 | 2.25 2.12", "Al3 | -0.74 -0.07 2.29 | -0.06 0.00 -0.06 | 0.22 0.00 | 2.43 2.27", "Al4 | 2.10 1.39 0.05 | 0.04 -0.02 -0.03 | 0.01 0.00 | 2.58 2.58", "O4 | -1.59 1.45 1.40 | -0.10 0.11 0.02 | 0.10 0.00 | -1.75 -1.76", "O5 | -1.41 -1.67 1.38 | -0.09 -0.12 0.03 | 0.09 0.00 | -1.75 -1.76", "Al5 | 1.98 -1.61 0.55 | 0.00 -0.02 0.01 | 0.01 0.00 | 2.58 2.58", "O6 | 2.61 -0.15 -0.88 | 0.03 0.01 -0.07 | 0.00 0.00 | -1.72 -1.72", "O7 | 1.15 2.61 1.46 | -0.01 0.01 0.02 | 0.00 0.00 | -1.72 -1.73", "O8 | 0.15 1.19 3.51 | 0.00 0.01 0.03 | 0.01 0.00 | -1.73 -1.74", "O9 | 0.14 -1.31 3.52 | -0.01 -0.02 0.03 | 0.01 0.00 | -1.73 -1.74"], "Bader_electrons_on_no_atom_in_the_whole_cell": [1.36, 1.86]}, "curves_in_HSE06": {"columns": "x | Q in u½Å | the cell's energy in eV above its own minimum, of Al_i(0) | of Al_i(-1). Brackets mark a point that the curve leaves out, as one charge's electrons are changing their state there or before it, and a dash one that wasn't obtained.", "points": ["-2.71 | -4.77 | (3.600) | –", "-1.25 | -2.20 | (1.098) | –", "-0.77 | -1.36 | 0.576 | (2.382)", "-0.37 | -0.66 | 0.142 | (1.827)", "0.00 | 0.00 | 0.000 | 1.113", "0.25 | 0.44 | 0.063 | 0.656", "0.50 | 0.88 | 0.246 | 0.299", "0.75 | 1.32 | 0.537 | 0.076", "1.00 | 1.76 | 0.919 | 0.000", "1.34 | 2.36 | 1.574 | 0.142", "1.70 | 2.99 | 2.450 | 0.599", "2.07 | 3.64 | 3.600 | 1.396", "2.47 | 4.34 | (5.129) | 2.592"]}, "host_crystal": {"primitive_cell_Å": ["-4.7596 0.0000 0.0000", "2.3798 -4.1219 0.0000", "-2.3798 1.3740 4.3321"], "supercell_matrix": [[-2, -3, -1], [0, 2, -1], [3, 0, -1]], "nearest_image_Å": 12.7, "means_over_directions_in_r²SCAN": {"optical_permittivity": 3.1, "static_permittivity": 10.1, "mean_longitudinal_optical_phonon_meV": 108}, "masses_of_one_band_and_valley_in_HSE06": {"electron": {"density_of_states": 0.38, "harmonic_mean": 0.38}, "hole": {"density_of_states": 2.1, "harmonic_mean": 0.9}}}, "notes_on_the_results": {"notes_with_values_in_HSE06_unless_they_name_another_method": ["This Al_i(0) lies 0.32 eV above the lowest that was found at that charge, and so is metastable. The level between the two charges' lowest states is at 7.36 eV from the valence band's edge."]}, "run_times": ["HSE06 relaxation and search for lower electronic states in our DFT code, 4 runs (191 atoms): 18 to 22 s each on one H100.", "HSE06 in our DFT code: both charges' relaxations, the points of both curves, and the searches for lower electronic states (191 atoms): 130 s on one H100.", "HSE06 relaxation of the perfect supercell, and band edges in the primitive cell, in our DFT code (190 atoms): 22 s on one H200.", "HSE06 electron–phonon couplings with the band edges in our DFT code (191 atoms): 110 s on one H100.", "DD-r²SCAN in our DFT code: both charges' relaxations, the points of both curves, and the searches for lower electronic states (191 atoms): 194 s on one H100.", "DD-r²SCAN relaxation of the perfect supercell, and band edges in the primitive cell, in our DFT code (190 atoms): 14 s on one H200.", "HISS in our DFT code: both charges' relaxations, the points of both curves, and the searches for lower electronic states (191 atoms): 180 s on one H100.", "HISS relaxation of the perfect supercell, and band edges in the primitive cell, in our DFT code (190 atoms): 28 s on one H200.", "r²SCAN in our DFT code: both charges' relaxations, the points of both curves, and the searches for lower electronic states (191 atoms): 660 s on 32 vCPUs (AMD EPYC 9755).", "r²SCAN relaxation of the perfect supercell, and band edges in the primitive cell, in our DFT code (190 atoms): 12 s on 32 vCPUs (AMD EPYC)."]}